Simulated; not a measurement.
{"formula": "La3IrTe2", "space_group": "Fddd", "property": "Bader charges", "method": {"name": "r²SCAN+rVV10, with Bader's analysis of the density", "program": "our DFT code", "known_error": "In our tests on over 100 crystals, our DFT code's and VASP's mean charges of an element differed by 0.01 e in the median, and by about 0.3 e at most, in perchlorates, where our DFT code's match a calculation with all the electrons."}, "notes": ["Sites are numbered by element in the order of the structure's list, and are given only where an element's atoms differ by 0.05 e or more.", "A Bader charge is not an oxidation state: in a salt it's usually smaller, and in an alloy it also counts how the atoms share the space.", "Our own script averages the atoms' charges, and gives any maximum of the density on a bond between two like atoms of a non-metal or metalloid to those atoms.", "Electrons between the atoms, as in an electride, count as an atom's unless the density has a maximum there.", "The values leave out spin–orbit coupling."], "values": {"mean_charges_e": {"La": 1.53, "Ir": -2.01, "Te": -1.28}, "charges_of_unlike_sites_e": {"La1": 1.48, "La2": 1.55}, "mean_basin_volumes_Å3": {"La": 23.5, "Ir": 35.3, "Te": 42.2}}, "structure": {"origin_choice": 2, "cell": {"a": 8.997, "b": 12.964, "c": 26.07}, "sites": [["La", "16e", 0.3301, 0.125, 0.125], ["La", "32h", 0.0993, 0.3675, 0.2172], ["Ir", "16g", 0.125, 0.125, 0.0411], ["Te", "16g", 0.125, 0.125, 0.381], ["Te", "16g", 0.125, 0.125, 0.5473]], "relaxed_in": "r²SCAN+rVV10", "starting_structure": "a calculated one from the Alexandria database"}, "ground_state": {"method": "r²SCAN+rVV10", "program": "our DFT code", "energy_above_hull_meV_per_atom": 2, "magnetic_order": "none"}, "run_times": {"this_property": ["Our DFT code, r²SCAN+rVV10 single point with Bader charges (24 atoms, 135 k-points): 73 s on 16 vCPUs (Intel Xeon)."]}}